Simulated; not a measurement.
{"formula": "K4Ho3BiTe8", "space_group": "R-3m", "property": "relaxed structure and formation energy", "method": {"name": "r²SCAN+rVV10", "program": "our DFT code"}, "notes": ["A learned potential took the relaxation's first steps, and DFT finished it. No distortion of lower symmetry was looked for, except any that an order of spins or orbitals brings, so the crystal may be unstable against one.", "The values with spin–orbit coupling rest on a further run, with no atom moved. All the others leave it out. In our tests on four compounds of Pb, formation energies lay 0.12 eV per atom below measured enthalpies on average without the coupling, and 0.03 below with it.", "The hull is built from a list of measured and predicted phases of these elements, in the same method. Most of those were relaxed by a learned potential and then loosely by DFT, which in a few left the potential's cell as it was.", "A label such as K1 counts that element's sites, in the structure's order.", "The formation energy is relative to bcc K, hcp Ho (taken without spin, though weak 5d moments would lower that metal by about 20 meV per atom in r²SCAN with 4f frozen), rhombohedral Bi and trigonal Te.", "Our list of phases has no other structure of this formula, so none was compared.", "Ho is calculated as trivalent, with its 4f electrons held in the core, so their moment and levels are left out. Its PAW file is pslibrary's, regenerated with an added f projector that was set by agreement with VASP.", "Holding 4f in the core leaves false steps in formation energy from one lanthanide to the next. The energy above the hull mostly cancels these steps. A frozen 4f shell overstates the lanthanides' contraction. In our r²SCAN tests against measured cells, insulators' volumes were typically 2% too large with Pr or Nd and 1 to 2% too small with Dy to Tm, against 0.5% too large with Y, La or Lu.", "Without spin–orbit coupling, the gap in r²SCAN+rVV10 of a compound of Pb, Bi or Po can be far wider than the real one, as it is in PbTe and Bi₂Te₃.", "With spin–orbit coupling a gap in r²SCAN+rVV10 is usually too narrow, so it needn't be nearer the real one than the gap without.", "Its values with spin–orbit coupling are our DFT code's without it, plus the changes that VASP finds in r²SCAN, since our DFT code can't add it with our PAW files that hold 4f electrons in the core."], "caution": "Some of these results are doubtful; see the notes after them.", "values": {"formation_energy_eV_per_atom": -1.415, "energy_above_hull_meV_per_atom": 3, "band_gap_eV": 1.97, "density_g_per_cm3": 5.58, "volume_Å3_per_atom": 35.0, "magnetic_order_without_4f_moments": "none", "formation_energy_with_spin_orbit_eV_per_atom": -1.389, "band_gap_with_spin_orbit_eV": 1.36, "dimensions_of_bonding": 3, "is_polar": false, "nearest_neighbours_Å": {"Ho–Te": 3.08, "Bi–Te": 3.13, "K–Te": 3.45}, "neighbours": {"K1": "6 Te at 3.45 Å [KTe₆ octahedron, angles 79 to 101°]", "K2": "6 Te (2 at 3.49 and 4 at 3.50 Å) [KTe₆ octahedron, angles 80 to 100°]", "Ho": "6 Te (4 at 3.08 and 2 at 3.09 Å) [HoTe₆ octahedron]", "Bi": "6 Te at 3.13 Å [BiTe₆ octahedron]", "Te1": "3 Ho at 3.09 Å and 3 K at 3.49 Å", "Te2": "2 Ho at 3.08 Å, 1 Bi at 3.13 Å and 3 K (1 at 3.45 and 2 at 3.50 Å)"}, "lowest_mixture_of_other_formulas": [{"formula": "KHoTe2", "space_group": "R-3m", "share_of_atoms": 0.75, "formation_energy_eV_per_atom": -1.648, "structure_is_by_analogy": true}, {"formula": "KBiTe2", "space_group": "R-3m", "share_of_atoms": 0.25, "formation_energy_eV_per_atom": -0.729, "structure_is_by_analogy": true}], "energy_above_that_mixture_meV_per_atom": 3}, "structure": {"cell": {"a": 8.937, "c": 24.293}, "sites": [["K", "3a", 0, 0, 0], ["K", "9e", 0.5, 0, 0], ["Ho", "9d", 0.5, 0, 0.5], ["Bi", "3b", 0, 0, 0.5], ["Te", "6c", 0, 0, 0.2366], ["Te", "18h", 0.164, 0.836, 0.0962]], "relaxed_in": "r²SCAN+rVV10", "before_relaxation": {"source": "a calculated one from the Alexandria database", "space_group": "R-3m", "cell": {"a": 9.032, "c": 24.734}, "sites": [["K", "3a", 0, 0, 0], ["K", "9e", 0.5, 0, 0], ["Ho", "9d", 0.5, 0, 0.5], ["Bi", "3b", 0, 0, 0.5], ["Te", "6c", 0, 0, 0.2356], ["Te", "18h", 0.1638, 0.8362, 0.0972]]}}, "notes_on_the_results": {"notes": ["Through its 6 Te, Ho shares edges with 4 Ho and 2 Bi. Through its 6 Te, Bi shares edges with 6 Ho. That count leaves out K.", "No moments survive from a start with parallel spins.", "Whether the band gap is direct is left open, since the calculated cell is nearly 4 copies of a smaller one, whose bands it folds together.", "In VASP's r²SCAN, the gap with spin–orbit coupling is 1.40 eV, against 2.01 eV without it. Its band edges weren't searched for again with spin–orbit coupling, so its gap with that may be too wide."], "on_the_method": {"known_error": "On compounds with a large volume per atom in our tests, it missed measured formation enthalpies by 0.06 eV per atom and volumes by 1.7% on average. Its competing phases and elements may have used any of our builds. Put on one zero, their energies agreed within 0.13 meV per atom in nine of ten, but about one magnetic run in fifty ended in another state."}}, "run_times": {"relaxation_and_ground_state": ["The learned potential PET-OMat, first guess at the structure, which DFT may not use (16 atoms): 10 s on 4 vCPUs (AMD EPYC).", "Our DFT code, r²SCAN+rVV10 single point (16 atoms, 16 k-points, spin-polarised): 34 s on 4 vCPUs (Intel Xeon).", "Our DFT code, r²SCAN+rVV10 relaxation (16 atoms, 16 k-points, 6 steps): 61 s on 4 vCPUs (Intel Xeon).", "Our DFT code, r²SCAN+rVV10 relaxation (16 atoms, 108 k-points, 2 steps): 8 s on 16 vCPUs (AMD EPYC).", "Our DFT code, r²SCAN+rVV10 single point with band energies (16 atoms, 16 k-points, bands at 28 k-points): 8 s on 16 vCPUs (AMD EPYC).", "Our DFT code, r²SCAN+rVV10 single point with band energies (16 atoms, 16 k-points, bands at 7 k-points): 31 s on 4 vCPUs (Intel Xeon)."]}}